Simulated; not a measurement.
{"formula": "Ba4Mg3Al", "space_group": "P4/mmm", "property": "electric field gradients and quadrupole couplings", "method": {"name": "r²SCAN", "program": "dft", "known_error": "In our tests on 74 crystals, 83 quadrupole couplings of various elements lay typically 10% from the measured ones, and within 25% four times in five, though small ones can be far off."}, "notes": ["The gradients are for atoms at rest. Vzz is the tensor's principal value of largest size. A coupling is the size of eQVzz/h, for the isotope's tabulated quadrupole moment Q (Stone, IAEA, INDC(NDS)-0833, 2021). A site's number counts its element's sites in the structure's order."], "caution": "Some of these results are doubtful; see the notes after them.", "structure": {"cell": {"a": 4.285, "c": 17.525}, "sites": [["Ba", "2g", 0, 0, 0.1291], ["Ba", "2g", 0, 0, 0.3879], ["Mg", "1c", 0.5, 0.5, 0], ["Mg", "2h", 0.5, 0.5, 0.2568], ["Al", "1d", 0.5, 0.5, 0.5]], "relaxed_in": "r²SCAN", "starting_structure": "a calculated one from the Alexandria database"}, "values": {"sites": {"Ba1": {"Vzz_1e21_V_per_m2": -2.78, "asymmetry": 0.0, "isotope": "137Ba", "quadrupole_coupling_size_MHz": 15.9, "highest_NQR_line_MHz": 7.93}, "Ba2": {"Vzz_1e21_V_per_m2": 2.47, "asymmetry": 0.0, "isotope": "137Ba", "quadrupole_coupling_size_MHz": 14.1, "highest_NQR_line_MHz": 7.05}, "Mg1": {"Vzz_1e21_V_per_m2": -0.04}, "Mg2": {"Vzz_1e21_V_per_m2": 0.19, "asymmetry": 0.0, "isotope": "25Mg", "quadrupole_coupling_size_MHz": 0.925, "highest_NQR_line_MHz": 0.278}, "Al": {"Vzz_1e21_V_per_m2": -0.71, "asymmetry": 0.0, "Vzz_axis": "along c", "isotope": "27Al", "quadrupole_coupling_size_MHz": 2.52, "highest_NQR_line_MHz": 0.757}}}, "ground_state": {"method": "r²SCAN", "program": "dft", "energy_above_hull_meV_per_atom": 62, "magnetic_order": "none"}, "notes_on_the_results": {"notes": ["By Löwdin's projections, Al's p orbital along the axis of Vzz holds 0.81 electrons, and the two across it 0.64 each on average. These counts move charge from anions to cations, so they compare only between sites with like neighbours, and to about 0.03 electron. In our tests an imbalance of under 0.2 electron followed the gradient poorly.", "At Ba1, Ba2, Mg1 and Mg2, a coarser mesh of k-points may change the gradient by up to a quarter, or by 0.04 × 10²¹ V/m² where it is small.", "At Mg1 the asymmetry comes out as 0.00, and 25Mg's coupling and highest NQR line as 0.172 and 0.052 MHz. Only Vzz is given as a value, and it shows only that the gradient is near zero, since in a metal so small a one may be mostly the k-mesh's noise."]}, "run_times": {"this_property": ["r²SCAN single point with electric field gradients (8 atoms, 1,200 k-points): 11 s on 16 vCPUs (AMD EPYC).", "r²SCAN single point with electric field gradients (8 atoms, 576 k-points): 17 s on 4 vCPUs (AMD EPYC).", "r²SCAN single point (8 atoms, 256 k-points): 21 s on 4 vCPUs (Intel Xeon).", "Together these used 5.5 vCPU-minutes."]}}